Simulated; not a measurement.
{"film": "amorphous In–Ga–Zn oxide (In:Ga:Zn = 1:3:2)", "defect": "one added H", "method": "Plane-wave PAW DFT in VASP 6.6.1, with the potentials In_d, Ga_d_GW, Zn, O and H, at 450 eV, in a periodic amorphous cell of about 72 metal atoms, made self-consistent at the one k-point (¼, ¼, ¼). Each run begins with a rough one in PBEsol, which in a charged cell gives a BRMIX warning, as it starts from neutral atoms. Every run is a single point at a structure that r²SCAN relaxed in our DFT code, in a cell that a learned potential had quenched. A defect's structure is a minimum from a search about one site. It needn't be the lowest there, nor its charge the stable one. The cell has one defect for about 100 O, and a uniform background cancels any charge. Its O are matched to the perfect film's by the least movement, which also names any vacant site, and a distance from the defect is from the nearest of that site and its H. r²SCAN and LAK are meta-GGAs, and HSE06 is a screened hybrid. A quadrupole coupling, as NMR sees it, is C_Q = eQV_zz/h, where V_zz is the largest principal value in size of the electric field gradient at the nucleus, with the atoms at rest and no spin. η is that tensor's asymmetry, from 0 to 1, and near 1 the sign of C_Q means little. Q is 2.85783 for ²H, −25.58 for ¹⁷O, 772 for ¹¹⁵In, 107 for ⁷¹Ga and 122 for ⁶⁷Zn, in mb (Pyykkö, Mol. Phys. 116, 1328, 2018), the last good to 8%. The cores are frozen, so their polarisation is left out. The atoms described are any H, any hydroxyl's O, the nearest metal to any H on metal and, where electrons are trapped, the nearby metal or pair of metals whose spheres gain most s electrons in r²SCAN. Beside an H, those must also match the metals that hold the electrons in our DFT code. If that leaves no O or no metal, the most changed one is added, which is that within 4 Å whose 1s level the defect moves most, up or down. In, Ga and Zn count as bonded to O within 2.65, 2.35 and 2.5 Å, and to H within 2.45, 2.2 and 2.25, and H to O within 1.3.", "film's_making": "The film is modelled by 8 cubic, periodic and stoichiometric cells of 168 atoms, with no surface and no hydrogen of their own. A learned potential cooled each from a melt, at 10 K/ps from 1,900 to 700 K, at no pressure. r²SCAN relaxed the cells to zero pressure, though a cube keeps a shear stress of about 1 GPa, and aged them: it put a vacancy (neutral, and +2) or a proton at each O, or a hydride beside each metal atom, relaxed, undid that and relaxed again, and kept any form that was over 0.04 eV lower with no O–O or metal–metal bond. A wider search can still find lower ones. A sputtered or ALD film isn't made so, and its structure may differ.", "known_errors": "Against PySCF's r²SCAN with all electrons in 11 small molecules, the gradients at In, Ga and Zn were on average 10 to 12% too small with the usual potentials, and 2 to 4% with semicore ones, which free the next s and p shells. With either they were about 4% too small at O, and 3% too large at H. In four cells of amorphous InGaZnO₄, semicore potentials raised In's by 10%, Ga's by 9% and Zn's by 4%. No value here is corrected for that. In five defects' cells with the usual potentials, a cutoff of 600 eV or four k-points moved an element's in r²SCAN by under 1% on average. No larger cell was tried, and no second code has repeated a film.", "lab_check": "Against seven measured couplings of Zn, Ga and O in crystalline oxides and hydroxides, r²SCAN's median miss was 20%, which misses our bar of 15%, LAK's 20% and HSE06's 18%. r²SCAN's were 20 to 26% too small at three Ga, 43% at the one Zn, and up to 17% too large at three O. With semicore potentials, which we tried afterwards, its median miss was 18%. We found none at In or H, or in a film.", "series": "Quadrupole couplings: added H atoms in amorphous In–Ga–Zn oxide (In:Ga:Zn = 1:3:2)", "cell": {"name": "cell 1, site 145", "atoms_with_no_defect": "In12 Ga36 Zn24 O96", "side_Å": 12.82, "film's_density_g/cm³": 5.48}, "charge": "−1", "hydrogen_is": "H on metal", "atoms_within_4_Å_of_the_defect_or_described_below,_by_their_numbers_in_this_cell,_xyz_in_Å": "H 168: 0.00 0.00 0.00; Zn 61: 0.40 1.07 1.22; In 7: 0.35 0.40 -1.73; O 150: -0.97 2.26 0.26; O 111: 1.09 -1.60 -1.69; O 76: 2.17 -0.73 1.19; O 126: -0.50 -2.37 0.93; Ga 39: -0.14 -2.68 -0.85; O 130: -0.02 0.12 2.92; O 86: -2.85 -0.60 1.19; O 79: -1.64 0.71 -2.63; In 3: 1.01 -1.90 2.39; Zn 69: 2.82 -1.42 -0.72; O 166: 2.62 1.15 -1.55; O 145: -1.79 -2.28 -1.50; Zn 56: -1.77 -0.83 2.68; O 123: 1.60 2.62 1.33; O 75: 0.40 2.50 -2.29; Ga 43: -2.98 -1.81 -0.14; In 6: 0.68 3.49 -0.38; Ga 12: -2.46 2.95 -0.50; O 110: 1.07 0.13 -3.74", "about_this_form": ["This form is a minimum in r²SCAN, but not in HSE06. Relaxing it in HSE06 in our DFT code led to another structure, with a move of 0.5 Å. All values here, HSE06's included, are at r²SCAN's structure.", "This form came from a search for H on metal, which usually isn't the lowest at this charge: in r²SCAN a hydroxyl beside a metal–metal bond is often lower."], "nuclei": [{"nucleus": "²H of atom 168", "is": "an H on metal", "neighbours_(and_how_many_O_each_metal_has)": "Zn at 1.67 Å (3 O), In at 1.81 Å (5 O); nearest O at 2.48 and 2.57 Å", "C_Q_MHz": {"r²SCAN": 0.064, "LAK": 0.066, "HSE06": 0.067}, "η": {"r²SCAN": 0.47, "LAK": 0.48, "HSE06": 0.47}}, {"nucleus": "¹⁷O of atom 76", "is": "the most changed O within 4 Å", "neighbours_(and_how_many_O_each_metal_has)": "Ga at 1.84 Å (4 O), In at 2.03 Å (5 O), Zn at 2.13 Å (5 O)", "from_the_defect_Å": 2.58, "in_the_perfect_film": "Ga at 1.86 Å (4 O), Zn at 2.00 Å (4 O), In at 2.06 Å (5 O), Zn at 2.25 Å (5 O)", "moved_from_there_Å": 0.09, "in_the_perfect_film_in_r²SCAN": {"C_Q_MHz": 2.67, "η": 0.65}, "C_Q_MHz": {"r²SCAN": 2.68, "LAK": 2.48, "HSE06": 2.86}, "η": {"r²SCAN": 0.8, "LAK": 0.8, "HSE06": 0.81}}, {"nucleus": "⁶⁷Zn of atom 61", "is": "the nearest metal to an H on metal", "neighbours": "O at 1.96, 1.98 and 2.06 Å; H at 1.67 Å; nearest metal In at 2.92 Å", "from_the_defect_Å": 1.67, "in_the_perfect_film": "O at 1.89, 1.97, 2.00 and 2.01 Å; nearest metal In at 2.94 Å", "moved_from_there_Å": 0.64, "in_the_perfect_film_in_r²SCAN": {"C_Q_MHz": 16.9, "η": 0.93}, "C_Q_MHz": {"r²SCAN": 19.6, "LAK": 20.2, "HSE06": 20.2}, "η": {"r²SCAN": 0.31, "LAK": 0.31, "HSE06": 0.32}}], "other_atoms_within_4_Å": {"columns": "the atom (and its neighbours), its distance from the defect in Å, C_Q in MHz in the perfect film in r²SCAN, the same here in r²SCAN, LAK and HSE06, and η here in r²SCAN", "rows": ["In 7 (5 O and 1 H, was 6 O) 1.81 337 299 297 310 0.70", "O 150 (InGaZn, was In2Zn) 2.48 -2.12 -5.33 -5.04 -5.47 0.94", "O 111 (InGa2Zn, was InGaZn) 2.57 3.48 -2.79 -2.67 -2.91 0.66", "O 126 (In2Ga) 2.60 3.74 4.25 4.00 4.43 0.40", "Ga 39 (4 O) 2.82 8.7 -10.2 -10.1 -10.6 0.91", "O 130 (InGaZn2) 2.92 -4.35 -3.54 -3.40 -3.68 0.61", "O 86 (GaZn2) 3.14 4.57 4.83 4.45 5.02 0.73", "O 79 (InGa2) 3.17 5.06 5.35 5.03 5.51 0.40", "In 3 (5 O) 3.22 403 382 376 400 0.30", "Zn 69 (5 O) 3.23 -20.7 -16.0 -16.4 -16.6 0.48", "O 166 (In2Ga) 3.25 5.04 5.80 5.46 6.03 0.23", "O 145 (Ga2Zn) 3.26 4.38 4.49 4.17 4.66 0.10", "Zn 56 (4 O) 3.32 24.6 24.0 24.4 24.4 0.95", "O 123 (InZn3) 3.34 1.44 1.74 1.59 1.87 0.80", "O 75 (In3Ga) 3.41 -2.91 -2.11 -2.02 -2.14 0.62", "Ga 43 (4 O) 3.49 23.0 19.6 19.6 20.2 0.81", "In 6 (5 O) 3.58 153 149 148 158 0.81", "Ga 12 (4 O) 3.88 -22.0 17.1 17.3 17.7 0.69", "O 110 (In2GaZn, was InGaZn) 3.89 3.40 3.33 3.11 3.45 0.69"]}, "run_times": ["r²SCAN ground state, with core levels and field gradients, in VASP, 2 runs (168 to 169 atoms): 459 to 764 s each on 16 vCPUs (AMD EPYC, Intel Xeon).", "LAK ground state, with core levels and field gradients, in VASP (169 atoms): 789 s on 16 vCPUs (AMD EPYC).", "HSE06 ground state, with core levels and field gradients, in VASP (169 atoms): 2,683 s on 16 vCPUs (Intel Xeon)."]}